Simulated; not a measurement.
{"series": "Mn on Ge's site in different crystals, at a charge of 0, as a scatterer of heat", "what_changes": "the host, in order of its own conductivity", "about": "These values are gathered from the members' own records, and the series may have further members that aren't given here. A pair of members is compared in the methods that have both. The methods disagree on it if two put it in opposite orders, each by more than any stated margin, and it's otherwise too close to tell if one is within that margin. Signs are counted likewise. A percentage is null where the mean size is within the margin. Agreement between methods doesn't show that they're right.", "quantities": [{"quantity": "the thermal resistivity that 1e20 defects per cm³ add at 300 K, in m K/kW", "methods_and_checks": ["Each value is from VASP's force constants in that method, our T-matrix for one defect, and phono3py's Boltzmann equation, with our own sum over the three lowest branches. HSE06 and PBEsol take part of their force constants from r²SCAN, so the three aren't independent. Scattering by free carriers is left out, and for dopants that give them the measured added resistivity is typically four times r²SCAN's. For other impurities r²SCAN's is typically off by a factor of 1.6, either way. Both missed our pass mark of 1.5. Defects nearly always lower the conductivity, so the tally of signs says little here."], "members": [{"member": "Ge", "r²SCAN": 18.8, "PBEsol": 24.3}, {"member": "ordered SiGe", "note": "It's rough in every method, for a reason that its own record gives.", "r²SCAN": 24.4, "HSE06": 21.5, "PBEsol": 27.5}], "agreement": {"all methods": {"on_each_member's_sign": {"agree": 2, "disagree": 0}, "on_each_pair's_order": {"agree": 1, "disagree": 0}}, "PBEsol against r²SCAN": {"on_each_member's_sign": {"agree": 2, "disagree": 0}, "on_each_pair's_order": {"agree": 1, "disagree": 0}, "mean_difference": 4.3, "mean_absolute_difference_as_percent_of_the_mean_size": 19.9, "mean_absolute_difference_in_changes_between_members_as_percent_of_their_mean_size": 42.9}}}, {"quantity": "the fall in the conductivity, as a mean over directions, at 300 K with 1e20 defects per cm³, in per cent", "methods_and_checks": ["Each value is from VASP's force constants in that method, our T-matrix for one defect, and phono3py's Boltzmann equation, with our own sum over the three lowest branches. HSE06 and PBEsol take part of their force constants from r²SCAN, so the three aren't independent. Scattering by free carriers is left out, and for dopants that give them the measured added resistivity is typically four times r²SCAN's. For other impurities r²SCAN's is typically off by a factor of 1.6, either way. Both missed our pass mark of 1.5. Defects nearly always lower the conductivity, so the tally of signs says little here."], "members": [{"member": "Ge", "r²SCAN": 52.1, "PBEsol": 54.1}, {"member": "ordered SiGe", "note": "It's rough in every method, for a reason that its own record gives.", "r²SCAN": 75.7, "HSE06": 74.1, "PBEsol": 74.7}], "agreement": {"margin": 1.0, "all methods": {"on_each_member's_sign": {"agree": 2, "disagree": 0}, "on_each_pair's_order": {"agree": 1, "disagree": 0}}, "PBEsol against r²SCAN": {"on_each_member's_sign": {"agree": 2, "disagree": 0}, "on_each_pair's_order": {"agree": 1, "disagree": 0}, "mean_difference": 0.5, "mean_absolute_difference_as_percent_of_the_mean_size": 2.3, "mean_absolute_difference_in_changes_between_members_as_percent_of_their_mean_size": 12.7}}}, {"quantity": "the guest's mean stiffness against being moved alone, as a change in per cent from that of the atom that it replaces", "methods_and_checks": ["Each value is from VASP's force constants in that method, our T-matrix for one defect, and phono3py's Boltzmann equation, with our own sum over the three lowest branches. HSE06 and PBEsol take part of their force constants from r²SCAN, so the three aren't independent. Scattering by free carriers is left out, and for dopants that give them the measured added resistivity is typically four times r²SCAN's. For other impurities r²SCAN's is typically off by a factor of 1.6, either way. Both missed our pass mark of 1.5."], "members": [{"member": "Ge", "r²SCAN": -23.0, "PBEsol": -13.0}, {"member": "ordered SiGe", "note": "It's rough in every method, for a reason that its own record gives.", "r²SCAN": -26.0, "HSE06": -36.0, "PBEsol": -16.0}], "agreement": {"margin": 2.0, "all methods": {"on_each_member's_sign": {"agree": 2, "disagree": 0}, "on_each_pair's_order": {"agree": 1, "disagree": 0}}, "PBEsol against r²SCAN": {"on_each_member's_sign": {"agree": 2, "disagree": 0}, "on_each_pair's_order": {"agree": 1, "disagree": 0}, "mean_difference": 10.0, "mean_absolute_difference_as_percent_of_the_mean_size": 40.8, "mean_absolute_difference_in_changes_between_members_as_percent_of_their_mean_size": 0.0}}}]}